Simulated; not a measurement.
{"formula": "Y3PdPt", "space_group": "P-1", "property": "relaxed structure and formation energy", "method": {"name": "r²SCAN", "program": "dft", "known_error": "On alloys and other crystals with few anions or none in our tests, it missed measured formation enthalpies by 0.05 eV per atom and volumes by 1.5% on average. Its competing phases and elements may have used any of our builds. Put on one zero, their energies agreed within 0.13 meV per atom in nine of ten, but about one magnetic run in fifty ended in another state."}, "notes": ["A learned potential took the relaxation's first steps, and DFT finished it. No distortion of lower symmetry was looked for, except any that an order of spins or orbitals brings, so the crystal may be unstable against one.", "The values with spin–orbit coupling rest on a further run, with no atom moved. All the others leave it out.", "The hull is built from a list of measured and predicted phases of these elements, in the same method. Most of those were relaxed by a learned potential and then loosely by DFT, which in a few left the potential's cell as it was.", "In our tests the cohesive energies of 22 transition metals missed by 0.4 eV per atom on average, and a compound carries its elements' errors in proportion.", "The states at the Fermi level are averaged over about 0.1 eV.", "A label such as Y1 counts that element's sites, in the structure's order.", "The formation energy is relative to hcp Y (ferromagnetic in r²SCAN, unlike the real metal; the moments lower that metal by about 40 meV per Y atom), fcc Pd (ferromagnetic in r²SCAN, unlike the real metal; the moments lower that metal by about 10 meV per Pd atom) and fcc Pt.", "Our list of phases has no other structure of this formula, so none was compared."], "values": {"formation_energy_eV_per_atom": -0.871, "energy_above_hull_meV_per_atom": 96, "cohesive_energy_eV_per_atom": 5.3, "band_gap_eV": 0.0, "states_at_fermi_level_per_eV_per_atom": 0.85, "unenhanced_sommerfeld_coefficient_mJ_per_K2_per_mol_of_atoms": 2.01, "density_g_per_cm3": 7.35, "volume_Å3_per_atom": 25.68, "magnetic_order": "none", "formation_energy_with_spin_orbit_eV_per_atom": -0.864, "band_gap_with_spin_orbit_eV": 0.0, "states_at_fermi_level_with_spin_orbit_per_eV_per_atom": 0.82, "dimensions_of_bonding": 3, "is_polar": false, "nearest_neighbours_Å": {"Pd–Pd": 2.81, "Y–Pt": 2.84}, "neighbours": {"Y1": "2 Pt at 2.93 and 2.98 Å, 3 Pd (2 at 2.97 and 1 at 3.06 Å) and 8 Y at 3.59 to 3.86 Å", "Y2": "3 Pt (1 at 2.91, 1 at 2.95 and 1 at 2.98 Å), 2 Pd at 2.99 and 3.00 Å and 7 Y at 3.58 to 3.74 Å", "Y3": "2 Pt at 2.84 and 2.85 Å, 2 Pd at 2.87 and 2.92 Å and 8 Y at 3.58 to 3.79 Å", "Pd": "1 Pd at 2.81 Å and 7 Y at 2.87 to 3.06 Å", "Pt": "7 Y at 2.84 to 2.98 Å and 1 Pt at 2.91 Å"}, "shortest_distances_of_other_pairs_Å": {"Pd–Pt": 3.74}, "lowest_mixture_of_other_formulas": [{"formula": "Y2Pt", "space_group": "Pnma", "share_of_atoms": 0.6, "formation_energy_eV_per_atom": -0.998, "structure_is_from": "the Materials Project"}, {"formula": "YPd", "space_group": "Cmcm", "share_of_atoms": 0.4, "formation_energy_eV_per_atom": -0.921, "structure_is_from": "the Materials Project"}], "energy_above_that_mixture_meV_per_atom": 96}, "structure": {"cell": {"a": 5.545, "b": 7.138, "c": 7.117, "alpha": 97.95, "beta": 112.66, "gamma": 90.64}, "sites": [["Y", "2i", 0.0541, 0.167, 0.3375], ["Y", "2i", 0.2755, 0.656, 0.3343], ["Y", "2i", 0.4002, 0.2532, 0.9951], ["Pd", "2i", 0.456, 0.9824, 0.6786], ["Pt", "2i", 0.239, 0.4848, 0.6776]], "relaxed_in": "r²SCAN", "before_relaxation": {"source": "a calculated one from the Alexandria database", "space_group": "P-1", "cell": {"a": 5.576, "b": 7.14, "c": 7.151, "alpha": 97.82, "beta": 112.73, "gamma": 90.57}, "sites": [["Y", "2i", 0.0531, 0.1653, 0.3359], ["Y", "2i", 0.2763, 0.6551, 0.3333], ["Y", "2i", 0.397, 0.2533, 0.9959], ["Pd", "2i", 0.4546, 0.983, 0.6783], ["Pt", "2i", 0.2378, 0.4853, 0.678]]}}, "notes_on_the_results": {"notes": ["No lower state came from starting with parallel or opposed spins."]}, "run_times": {"relaxation_and_ground_state": ["The learned potential PET-MAD, first guess at the structure, which DFT may not use (10 atoms): 10 s on 4 vCPUs (Intel Xeon).", "r²SCAN single point (10 atoms, 48 k-points, spin-polarised): 56 s on 4 vCPUs (Intel Xeon).", "r²SCAN single point, 18 runs (10 atoms): from 10 s to 33 s (both of those: 150 k-points, spin-polarised, light settings) on 16 vCPUs, summing to 5.2 min.", "r²SCAN relaxation (10 atoms, 160 k-points, 6 steps): 20 s on 16 vCPUs (AMD EPYC).", "r²SCAN single point with band energies (10 atoms, 180 k-points, bands at 466 k-points): 20 s on 16 vCPUs (AMD EPYC).", "r²SCAN single point with density of states (10 atoms, 72 k-points, 576-point k-mesh for the density of states): 9 s on 16 vCPUs (AMD EPYC).", "r²SCAN+SOC single point with density of states (10 atoms, 72 k-points, 576-point k-mesh for the density of states): 55 s on 16 vCPUs (AMD EPYC).", "Together these used 1.9 vCPU-hours."]}}